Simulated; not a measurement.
{"material": "amorphous SiO₂/largely crystalline HfO₂ with an oxide layer of 50% Ac and 50% P", "family": "dipole layers between amorphous silica and largely crystalline hafnia", "design": {"dopant": "P", "codopant": "Ac", "share": 50}, "added_cations_1e14_per_cm2": {"Ac": 3.63, "P": 3.63}, "method": "Learned potentials made this structure. NEP89 quenched the two films, and PET-MAD relaxed them, and then, with every mass set to 25 u, melted the middle of the stack at 5000 K, held it at 3200 K for 4.5 ps, cooled it to 1400 K in 9 ps and then to 100 K, and relaxed it. r²SCAN at 500 eV (PAW, Γ point, dipole correction) then relaxed it for up to 12 steps, towards 0.12 eV/Å. Atoms tagged 0 stayed where the potentials put them, and those tagged 2 moved as one body. The undoped stacks' and crystalline oxides' values were calculated beforehand in the DFT code, with the same PAW files. A threshold shift is the vacuum step of a blank, which is the same stack with a layer of HfO₂, less this stack's. In trials with P alone, no chain of bonds joined the silica to the hafnia in 3 of 16 cells. The shift of such a cell is that of two separate faces with the oxide between them, and not of a bonded gate stack.", "check_against_measurements": "This method missed its check: for six elements, differences between mean shifts were 0.32 V off, where 0.25 was allowed and predicting no change gives 0.44. That supports a large change's direction, and not its size. The other quantities are unchecked. No measured shift was compared for Ac. No measured shift was compared for P.", "limits": "There is no silicon channel, gate metal or fixed charge, and the layer was put at the interface by hand. The potentials have no explicit long-range electrostatics. PET-MAD's energies favour large dipoles more than r²SCAN's do, so it probably exaggerates differences between layers. The slab's free faces can set its gap. The melt's height is fixed by an assumed volume for each oxide, which the added thickness mostly repeats.", "note": "This is one small glass. Its step scatters from glass to glass by 0.6 to 1.2 V, depending on the layer, so only the mean of many is a prediction. A state's shares are as the DFT code divides it among the atoms, and another division would give other shares.", "zero_of_the_shifts": "The blank only adds HfO₂ to HfO₂, which should shift nothing, yet its vacuum step lies 0.26 ± 0.05 V from that of the stack with no layer, for an unknown cause. So the zero of these shifts is unsure by about that much, and those from the blank were mostly more negative than the measured ones.", "threshold_shift_of_all_cells_V": {"mean": -0.328, "standard_error": 0.091, "cells": 127, "mean_from_the_stack_with_no_layer": -0.067}, "r2SCAN": {"vacuum_step_hafnia_less_silica_eV": -2.808, "slab_gap_eV": 2.77, "highest_filled_state_shares": {"O": 0.95, "Si": 0.05, "Hf": 0.0, "Ac": 0.0, "P": 0.0}, "lowest_empty_state_shares": {"O": 0.4, "Si": 0.0, "Hf": 0.59, "Ac": 0.0, "P": 0.0}, "threshold_shift_V": 1.518, "largest_force_left_eV_per_angstrom": 0.054, "dopants": {"Ac": {"effective_coordination_number": 6.46, "oxygen_bond_angstrom": 2.589, "share_of_its_oxygens_on_Si": 0.26, "share_of_its_oxygens_on_Hf": 0.48}, "P": {"effective_coordination_number": 3.9, "oxygen_bond_angstrom": 1.541, "share_of_its_oxygens_on_Si": 0.19, "share_of_its_oxygens_on_Hf": 0.38}}, "Si_O_Si_bridges": 43, "oxygens_on_one_Si": 10, "O_O_bonds": 0}, "structure_from_the_learned_potentials": {"cell_angstrom": [10.5, 10.5, 30.0], "elements": "O Si O Si O O O Si Si Si Si O O O O O O O Si O O O O O O O O Si Si O O O Si Si Si Si O O O O O Si O Si Si O O Si O O O Si Si Si O O Si O O O O O O O O O O Si Si O O Si O O O Hf Hf O O O O Hf Hf O O Hf O O O Hf Hf O Hf O O O O O O Hf Hf Hf O Hf Hf O O O O O O O O O Hf Hf Hf O O O O Hf Hf O O O Hf O O Hf O Hf Hf O Hf O O O O Hf O O O O Ac O P P O O O O Ac O P O Ac O P O O Ac O O O O O O", "tags": "000111001000100001110011001000101100001100001110000111111100111110111110122111221122221221111121112222111211111111122221222222111121212122122222111111111111111111111111", "positions_angstrom": [[5.39, 8.342, 5.699], [2.246, 3.444, 5.783], [2.34, 6.485, 7.767], [3.481, 8.895, 10.801], [8.942, 5.252, 10.477], [6.486, 7.765, 12.168], [1.194, 2.421, 5.065], [0.856, 8.887, 6.281], [7.504, 5.483, 9.681], [4.861, 2.137, 6.397], [2.404, 6.354, 6.138], [0.125, 1.775, 7.39], [8.458, 1.28, 10.09], [1.341, 10.381, 5.844], [5.27, 7.155, 8.014], [6.27, 3.005, 6.409], [5.158, 4.375, 8.258], [3.105, 3.899, 9.779], [1.869, 1.078, 10.975], [4.742, 6.402, 13.771], [3.773, 2.955, 5.49], [7.704, 4.504, 8.293], [8.312, 2.291, 20.068], [3.099, 5.091, 12.17], [3.962, 6.274, 5.769], [1.108, 8.76, 7.879], [2.306, 8.028, 10.093], [6.443, 4.4, 7.262], [5.823, 9.786, 6.312], [7.312, 9.922, 5.724], [7.17, 9.334, 9.815], [1.628, 7.661, 5.543], [4.084, 4.945, 13.442], [6.075, 3.45, 11.62], [0.986, 2.712, 8.37], [5.941, 8.342, 8.87], [6.418, 5.698, 6.27], [5.719, 9.681, 7.941], [3.039, 10.461, 10.876], [10.195, 4.226, 14.697], [4.353, 1.982, 7.948], [0.433, 1.247, 5.887], [5.031, 0.62, 5.839], [8.786, 10.09, 6.276], [5.035, 8.625, 17.693], [4.814, 8.612, 10.014], [3.775, 8.357, 12.315], [1.553, 7.498, 8.78], [9.752, 8.802, 6.013], [9.444, 0.815, 5.424], [1.853, 4.984, 5.448], [2.392, 3.984, 11.247], [10.461, 5.17, 9.991], [5.082, 7.82, 13.074], [4.079, 1.559, 15.806], [2.327, 2.457, 11.82], [7.274, 8.827, 13.127], [5.255, 2.646, 10.422], [0.121, 3.906, 9.017], [8.699, 10.322, 7.892], [7.149, 7.002, 9.361], [6.544, 4.784, 10.816], [5.182, 3.877, 12.928], [0.341, 6.593, 9.367], [1.574, 1.697, 9.482], [2.088, 3.343, 7.382], [0.856, 4.582, 11.233], [8.048, 0.009, 9.317], [4.44, 3.189, 9.104], [7.166, 2.556, 12.393], [7.672, 10.356, 12.948], [5.295, 6.881, 6.412], [7.512, 1.072, 17.337], [7.808, 0.561, 24.931], [7.48, 9.311, 23.118], [4.629, 5.917, 20.877], [7.154, 0.685, 19.18], [0.942, 7.615, 21.264], [10.249, 0.566, 24.88], [4.952, 9.317, 22.921], [5.82, 2.332, 19.327], [2.251, 3.906, 19.466], [1.118, 4.061, 23.406], [2.558, 4.06, 24.933], [4.999, 7.566, 24.88], [8.954, 5.811, 24.506], [6.381, 4.296, 21.292], [7.808, 4.061, 24.935], [2.231, 2.311, 23.118], [10.21, 2.284, 20.712], [2.917, 3.379, 16.37], [0.432, 6.548, 19.019], [7.111, 3.949, 19.541], [6.132, 0.476, 21.224], [2.558, 0.56, 24.932], [8.877, 4.89, 19.533], [0.488, 0.542, 21.31], [0.512, 1.928, 18.918], [7.48, 2.312, 23.119], [3.703, 5.81, 24.507], [3.704, 9.31, 24.506], [6.368, 4.062, 23.408], [1.636, 4.412, 17.527], [9.956, 6.089, 20.747], [10.094, 9.239, 20.758], [2.23, 9.311, 23.118], [5.968, 9.309, 18.889], [6.081, 7.459, 21.298], [5.719, 7.179, 17.166], [0.673, 4.112, 20.988], [3.8, 0.128, 20.186], [3.908, 3.994, 20.818], [5.706, 5.643, 19.146], [3.595, 7.777, 20.931], [4.501, 2.056, 20.858], [1.117, 0.561, 23.407], [8.954, 2.312, 24.508], [10.249, 4.066, 24.877], [10.203, 2.318, 22.922], [8.862, 7.675, 20.825], [7.809, 7.561, 24.932], [1.118, 7.561, 23.404], [8.954, 9.311, 24.507], [2.558, 7.56, 24.93], [10.202, 9.32, 22.921], [10.202, 5.82, 22.921], [5.094, 9.143, 20.854], [5.853, 8.92, 14.097], [3.192, 2.493, 18.273], [2.13, 7.618, 19.483], [2.23, 5.81, 23.118], [2.21, 0.746, 19.112], [6.368, 7.561, 23.406], [2.439, 2.122, 20.594], [6.367, 0.56, 23.406], [2.972, 5.793, 19.568], [7.481, 5.81, 23.12], [10.249, 7.566, 24.877], [8.911, 10.225, 19.433], [3.703, 2.31, 24.508], [4.953, 2.317, 22.924], [4.998, 4.065, 24.879], [4.999, 0.563, 24.878], [4.952, 5.82, 22.923], [9.437, 2.208, 12.001], [10.349, 8.817, 15.605], [3.504, 0.11, 15.992], [5.691, 5.644, 17.564], [8.045, 9.582, 15.8], [7.026, 4.898, 17.375], [3.312, 4.338, 14.704], [8.532, 8.048, 13.877], [6.702, 0.936, 14.861], [4.513, 4.897, 17.025], [10.234, 2.871, 15.351], [2.452, 0.151, 17.144], [9.94, 0.3, 17.068], [8.59, 7.133, 16.188], [8.916, 8.363, 15.371], [9.45, 1.747, 14.6], [0.518, 0.571, 11.626], [9.799, 5.355, 17.157], [3.588, 8.256, 18.243], [3.071, 9.934, 14.772], [1.063, 9.444, 19.232], [4.846, 9.847, 16.604], [1.188, 2.364, 15.624], [9.536, 2.933, 16.74]]}, "structure_after_r2SCAN": {"cell_angstrom": [10.5, 10.5, 30.0], "elements": "O Si O Si O O O Si Si Si Si O O O O O O O Si O O O O O O O O Si Si O O O Si Si Si Si O O O O O Si O Si Si O O Si O O O Si Si Si O O Si O O O O O O O O O O Si Si O O Si O O O Hf Hf O O O O Hf Hf O O Hf O O O Hf Hf O Hf O O O O O O Hf Hf Hf O Hf Hf O O O O O O O O O Hf Hf Hf O O O O Hf Hf O O O Hf O O Hf O Hf Hf O Hf O O O O Hf O O O O Ac O P P O O O O Ac O P O Ac O P O O Ac O O O O O O", "tags": "000111001000100001110011001000101100001100001110000111111100111110111110122111221122221221111121112222111211111111122221222222111121212122122222111111111111111111111111", "positions_angstrom": [[5.39, 8.342, 5.699], [2.246, 3.444, 5.783], [2.34, 6.485, 7.767], [3.469, 8.932, 10.778], [8.942, 5.236, 10.469], [6.507, 7.811, 12.075], [1.194, 2.421, 5.065], [0.856, 8.887, 6.281], [7.509, 5.495, 9.669], [4.861, 2.137, 6.397], [2.404, 6.354, 6.138], [0.125, 1.775, 7.39], [8.376, 1.362, 9.999], [1.341, 10.381, 5.844], [5.27, 7.155, 8.014], [6.27, 3.005, 6.409], [5.158, 4.375, 8.258], [3.07, 3.91, 9.698], [1.894, 1.126, 11.008], [4.794, 6.472, 13.701], [3.773, 2.955, 5.49], [7.704, 4.504, 8.293], [8.097, 2.616, 19.837], [3.194, 5.193, 11.982], [3.962, 6.274, 5.769], [1.108, 8.76, 7.879], [2.296, 8.049, 10.088], [6.443, 4.4, 7.262], [5.823, 9.786, 6.312], [7.312, 9.922, 5.724], [7.168, 9.348, 9.812], [1.628, 7.661, 5.543], [4.069, 5.064, 13.332], [6.034, 3.508, 11.608], [0.986, 2.712, 8.37], [5.941, 8.342, 8.87], [6.418, 5.698, 6.27], [5.719, 9.681, 7.941], [3.053, 10.504, 10.855], [10.045, 4.456, 14.506], [4.353, 1.982, 7.948], [0.433, 1.247, 5.887], [5.031, 0.62, 5.839], [8.786, 10.09, 6.276], [4.843, 8.926, 17.477], [4.802, 8.621, 9.999], [3.773, 8.407, 12.293], [1.553, 7.498, 8.78], [9.752, 8.802, 6.013], [9.444, 0.815, 5.424], [1.853, 4.984, 5.448], [2.419, 4.03, 11.184], [10.465, 5.179, 9.98], [5.118, 7.888, 12.99], [3.938, 1.864, 15.665], [2.398, 2.523, 11.803], [7.276, 8.947, 12.964], [5.204, 2.693, 10.437], [0.121, 3.906, 9.017], [8.699, 10.322, 7.892], [7.161, 7.012, 9.341], [6.533, 4.825, 10.811], [5.155, 3.921, 12.943], [0.332, 6.6, 9.357], [1.542, 1.72, 9.513], [2.088, 3.343, 7.382], [0.876, 4.616, 11.22], [8.012, 0.038, 9.295], [4.421, 3.196, 9.082], [7.114, 2.609, 12.39], [7.643, 10.467, 12.715], [5.295, 6.881, 6.412], [7.361, 1.331, 17.095], [7.566, 0.886, 24.711], [7.238, 9.636, 22.898], [4.407, 6.241, 20.661], [6.964, 1.004, 18.911], [0.738, 7.936, 21.061], [10.007, 0.891, 24.66], [4.709, 9.643, 22.702], [5.638, 2.652, 19.076], [2.035, 4.218, 19.273], [0.876, 4.386, 23.187], [2.315, 4.385, 24.713], [4.756, 7.891, 24.66], [8.712, 6.136, 24.287], [6.167, 4.598, 21.069], [7.566, 4.386, 24.715], [1.989, 2.636, 22.899], [9.983, 2.604, 20.474], [2.736, 3.636, 16.204], [0.236, 6.871, 18.81], [6.916, 4.279, 19.299], [5.916, 0.798, 21.02], [2.316, 0.885, 24.713], [8.68, 5.2, 19.328], [0.268, 0.866, 21.108], [0.335, 2.237, 18.737], [7.238, 2.638, 22.9], [3.46, 6.136, 24.288], [3.461, 9.635, 24.287], [6.126, 4.388, 23.188], [1.463, 4.701, 17.351], [9.747, 6.406, 20.507], [9.886, 9.568, 20.526], [1.988, 9.636, 22.898], [5.785, 9.625, 18.66], [5.865, 7.787, 21.091], [5.466, 7.465, 16.952], [0.459, 4.424, 20.798], [3.596, 0.446, 19.99], [3.688, 4.32, 20.629], [5.485, 5.984, 18.95], [3.382, 8.107, 20.747], [4.314, 2.397, 20.598], [0.875, 0.886, 23.187], [8.712, 2.637, 24.288], [10.007, 4.392, 24.657], [9.961, 2.643, 22.703], [8.668, 7.996, 20.61], [7.567, 7.886, 24.712], [0.876, 7.886, 23.185], [8.711, 9.636, 24.287], [2.316, 7.885, 24.711], [9.96, 9.646, 22.701], [9.959, 6.145, 22.702], [4.887, 9.472, 20.616], [5.864, 9.034, 13.964], [3.034, 2.798, 18.135], [1.93, 7.936, 19.289], [1.988, 6.135, 22.898], [2.022, 1.058, 18.908], [6.125, 7.886, 23.187], [2.251, 2.428, 20.412], [6.125, 0.886, 23.186], [2.759, 6.115, 19.374], [7.238, 6.136, 22.901], [10.007, 7.891, 24.658], [8.71, 10.561, 19.24], [3.461, 2.635, 24.289], [4.711, 2.642, 22.704], [4.756, 4.39, 24.66], [4.757, 0.888, 24.659], [4.709, 6.145, 22.703], [9.447, 2.308, 11.878], [10.095, 8.582, 15.824], [3.344, 0.426, 15.784], [5.464, 5.942, 17.367], [7.991, 9.826, 15.58], [6.784, 5.161, 17.206], [3.148, 4.548, 14.53], [8.562, 8.236, 13.742], [6.551, 1.177, 14.509], [4.284, 5.188, 16.852], [10.064, 3.14, 15.236], [2.3, 0.444, 16.949], [9.79, 0.526, 16.821], [7.982, 7.292, 15.957], [8.663, 8.462, 15.293], [9.314, 1.965, 14.522], [0.557, 0.648, 11.705], [9.635, 5.768, 16.84], [3.413, 8.6, 18.1], [2.889, 10.316, 14.539], [0.86, 9.759, 19.026], [4.658, 10.102, 16.354], [1.022, 2.616, 15.508], [9.383, 3.274, 16.61]]}, "run_times": ["melt and quench of 2 cells with the learned potential PET-MAD, 64 runs (168 atoms): 2,144 to 7,727 s each on 4 vCPUs (AMD EPYC, Intel Xeon).", "r²SCAN relaxation, 127 runs (168 atoms): 392 to 2,006 s each on 16 vCPUs (AMD EPYC, Intel Xeon).", "HSE06 single point, 4 runs (168 atoms): 931 to 1,715 s each on 16 vCPUs (AMD EPYC, Intel Xeon)."]}